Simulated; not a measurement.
{"material": "amorphous Zr₇₆Ba₁₇Ti₇ oxide", "nominal_atomic_percent": {"Ba": 6.01, "O": 64.66, "Ti": 2.47, "Zr": 26.86}, "how_its_cells_were_made": "The learned potential PET-MAD-S 1.6 cooled 6 melts of about 100 atoms (starting temperature 3800 to 4200 K) at 83 to 92 K/ps, with its pressure corrected to DFT's, to 45% of their starting temperature, and then to 300 K in a few ps. VASP, in r²SCAN+rVV10 without spin, then relaxed each glass's atoms and volume at 0 K. Springs kept the hot anions from pairing. So fast a quench leaves more disorder than a real glass has, and the composition may really crystallise or unmix.", "cell": "Number 4 of 6. One cell's values scatter about the glass's.", "atoms_in_the_cell": {"Ba": 6, "O": 64, "Ti": 3, "Zr": 26}, "structure": {"method": "A learned potential's quench, last relaxed in r²SCAN+rVV10 by our DFT code.", "cubic_cell_side_angstrom": 11.14, "positions_angstrom": {"Ba": [[2.15, 3.19, 1.92], [4.81, 6.01, 11.07], [3.54, 10.96, 3.33], [10.64, 0.99, 3.96], [0.89, 7.07, 1.66], [8.03, 6.21, 5.54]], "O": [[5.7, 0.16, 8.59], [0.2, 2.69, 10.81], [4.87, 4.13, 1.87], [9.85, 7.76, 11.07], [1.28, 7.56, 4.23], [7.58, 9.13, 6.86], [1.13, 4.59, 6.95], [8.11, 9.17, 1.52], [6.27, 4.22, 5.96], [1.16, 9.59, 7.75], [9.21, 5.19, 7.87], [1.76, 9.23, 0.35], [7.09, 10.96, 11.05], [10.64, 2.98, 8.4], [5.02, 8.65, 1.03], [2.6, 7.4, 6.53], [8.3, 6.16, 10.0], [2.92, 3.19, 10.54], [3.95, 8.4, 3.58], [2.06, 7.6, 9.34], [2.08, 2.25, 8.18], [6.03, 1.06, 5.31], [9.25, 3.41, 5.56], [0.72, 2.33, 5.88], [5.4, 6.33, 4.12], [2.89, 5.55, 3.07], [1.43, 0.6, 1.91], [8.75, 2.42, 10.18], [0.1, 7.09, 7.31], [6.0, 10.14, 3.29], [10.69, 0.52, 7.61], [8.71, 11.07, 9.03], [3.16, 5.12, 8.49], [9.97, 9.02, 5.44], [3.07, 1.07, 5.8], [4.46, 2.68, 7.46], [10.25, 5.12, 0.87], [7.8, 4.26, 0.57], [8.26, 1.82, 1.8], [5.71, 2.29, 10.42], [1.24, 10.44, 5.29], [5.17, 9.82, 6.23], [3.75, 0.03, 10.7], [6.88, 8.8, 9.66], [8.37, 0.42, 6.1], [9.46, 6.92, 2.8], [10.83, 2.98, 2.55], [7.45, 2.61, 7.84], [1.01, 0.09, 10.02], [8.49, 10.76, 3.65], [3.43, 2.97, 4.22], [5.63, 1.12, 1.84], [4.32, 8.87, 9.24], [6.11, 4.75, 9.14], [9.97, 10.99, 0.14], [10.93, 9.57, 2.3], [9.57, 8.72, 8.73], [5.74, 6.78, 7.26], [3.71, 4.97, 5.75], [3.19, 0.02, 8.18], [0.55, 5.58, 9.5], [6.71, 6.62, 1.63], [7.45, 8.33, 4.24], [6.7, 3.28, 3.62]], "Ti": [[10.72, 3.58, 6.72], [1.85, 6.47, 7.98], [0.63, 10.57, 0.88]], "Zr": [[7.16, 1.27, 9.41], [1.33, 3.73, 9.34], [8.02, 4.28, 9.31], [5.32, 9.87, 10.72], [8.71, 9.45, 10.55], [4.94, 4.34, 3.94], [0.84, 8.51, 5.89], [7.43, 2.54, 5.76], [3.21, 6.82, 4.52], [7.33, 0.01, 1.99], [9.35, 8.83, 3.27], [5.85, 8.02, 2.89], [4.72, 0.61, 6.8], [8.6, 6.31, 0.97], [10.45, 1.13, 9.58], [5.85, 8.64, 7.84], [1.5, 0.36, 7.01], [2.67, 3.16, 6.12], [6.43, 2.92, 1.55], [9.76, 3.19, 0.99], [2.32, 9.62, 9.51], [3.84, 1.71, 9.59], [7.03, 10.25, 5.12], [9.39, 10.11, 7.21], [10.08, 6.76, 9.07], [5.0, 4.88, 7.48]]}}, "density": {"method": "The volume that VASP's r²SCAN+rVV10 gave after the learned potential's quench.", "known_error": "It was 4% from the measured density (root mean square) in 45 oxide glasses and dense films.", "g_per_cm3": 5.24}, "thermal_conductivity": {"method": "Calculated by the harmonic theory of Allen and Feldman, in r²SCAN+rVV10 without spin, by our plane-wave PAW DFT code. That relaxed the cell's atoms again at its volume, to 0.003 eV/Å, and found its force constants by perturbation theory, at 500 eV and Γ. They were interpolated to 4×4×4 wavevectors, with the long-ranged forces of the Born charges. A mode's diffusivity sums its couplings to the others by the heat flux, and we gave that sum's delta function a Gaussian's standard deviation of 1.1 meV, which is four spacings of the lower half of the modes. The modes have Bose–Einstein statistics, and the structure is frozen at every temperature. Anharmonicity, the long free paths of sound waves, any electrons' heat and a film's interfaces are left out.", "known_error": "It usually reads low, and it failed its check on films. For about 55 bulk oxide glasses at room temperature, it gave a median 0.8 of the measured value, and 0.65 to 1.1 for eight in ten. About a quarter of those were measured as diffusivities, which we multiplied by our own heat capacities. For 19 oxide and nitride films the median was 0.8 too, but that range was 0.5 to 1.6, and it predicted the changes between one laboratory's films no better than assuming none. In–Zn and In–Ga–Zn oxides read 0.45 to 0.75, and no oxide of Hf or Zr could be checked. Other temperatures are nearly unchecked, and the cold values can be much lower still, as Si₃N₄'s was at 100 K.", "at_300_k_w_per_m_k": 0.813, "along_x_y_and_z_at_300_k_w_per_m_k": [0.799, 0.923, 0.716], "by_temperature_w_per_m_k": {"100 K": 0.393, "150 K": 0.555, "200 K": 0.672, "250 K": 0.755, "300 K": 0.813, "400 K": 0.884, "500 K": 0.923, "600 K": 0.946}}, "dielectric_response": {"method": "Perturbation theory in r²SCAN+rVV10 by our DFT code, on a shifted 2×2×2 mesh, with the ions' part from the harmonic modes at Γ. One soft mode can dominate that part in a cell.", "known_error": "These weren't themselves checked against measurements. In 356 oxide cells both constants were a median 2% above those of a method in VASP, whose static constant erred by about 25% against measured oxides. That one was 1.6 to 1.8 times too high for five of nine films with much La or Zr, and only 0.4 to 0.6 of the four highest measured constants, those of Nb₂O₅, SrTa₂O₆, LaLuO₃ and a bismuth borate.", "electronic_dielectric_constant": 4.3, "static_dielectric_constant": 23.1, "mean_born_charges_e": {"Ba": 2.92, "O": -2.49, "Ti": 4.38, "Zr": 4.95}}, "run_times": ["r²SCAN+rVV10 relaxation, perturbation theory with a field and Allen–Feldman sums in our DFT code (99 atoms): 600 s on 16 vCPUs (AMD EPYC)."]}